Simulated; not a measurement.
{"formula": "Mg2Si", "space_group": "Fm-3m", "property": "the optical frequencies, with the atoms that move in each", "method": {"name": "lattice dynamics at Γ, starting from the crystal as relaxed in AM05", "program": "VASP 6.6.1", "run_in": "AM05", "as_run": ["VASP calculated the vibrations at Γ from displacements in AM05, for the relaxed crystal."], "in_general": "The harmonic frequencies at the zone centre of the primitive cell are calculated in the ground state's own method and magnetic order, for a metal or an insulator. They leave out the longitudinal shift, anharmonicity and the rest of the zone, so they can't show that a crystal is stable. Against 15 or more crystals' measurements, r²SCAN's and HSE06's highest frequency was typically 2 or 3% off, more if soft. Our DFT code gives the force constants, or VASP the forces on displaced atoms, from which our own scripts take them. The scripts impose the crystal's symmetry and the acoustic sum rule, and find the modes."}, "notes": ["VASP calculated the vibrations at Γ from displacements in AM05, for the relaxed crystal."], "values": {"lowest_optical_vibration_at_Γ_in_cm⁻¹": 261, "highest_vibration_at_Γ_without_the_longitudinal_shift_in_cm⁻¹": 281}, "structure": {"cell": {"a": 6.329}, "sites": [["Mg", "8c", 0.25, 0.25, 0.25], ["Si", "4a", 0, 0, 0]], "relaxed_in": "AM05", "starting_structure": "a measured one from the Crystallography Open Database"}, "notes_on_the_results": {"notes": ["Optical vibrations at Γ in cm⁻¹, each with the element that has the largest share of its kinetic energy: 261 (×3, 100% Mg), 281 (×3, 63% Si). In a polar crystal these are the transverse frequencies.", "Each element's frequency in cm⁻¹, if one of its atoms moved in every primitive cell, all in step, with the other atoms held, as a root mean square over sites and directions: Mg 220 and Si 224. The root mean square of all the frequencies at Γ, with the three acoustic ones as zero, is 221 cm⁻¹."]}, "run_times": {"this_calculation": ["VASP, AM05 forces in one displaced cell for Γ phonons, 2 runs (3 atoms, 6×6×6 k-mesh): 13 to 20 s each on 16 vCPUs."]}}